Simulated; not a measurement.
{"formula": "MgCrP2O7", "space_group": "P-1", "property": "relaxed structure and formation energy", "method": {"name": "r²SCAN+U (U = 1 eV on Cr)", "program": "dft", "known_error": "On oxides and halides with a U in our tests, it missed measured formation enthalpies by 0.03 eV per atom and volumes by 1% on average. Its competing phases and elements may have used any of our builds. Put on one zero, their energies agreed within 0.13 meV per atom in nine of ten, but about one magnetic run in fifty ended in another state."}, "notes": ["A learned potential took the relaxation's first steps, and DFT finished it. No distortion of lower symmetry was looked for, except any that an order of spins or orbitals brings, so the crystal may be unstable against one.", "The hull is built from a list of measured and predicted phases of these elements, in the same method. Most of those were relaxed by a learned potential and then loosely by DFT, which in a few left the potential's cell as it was.", "The energies of the metals with a U, and of O₂, F₂ and Cl₂, each have a shift that is fitted to measured formation enthalpies.", "A label such as P1 counts that element's sites, in the structure's order.", "The formation energy is relative to hcp Mg, Cr's fitted energy, black P (measured enthalpies usually start from red P or else from white P, which lies higher) and O₂'s fitted energy.", "The relaxed crystal is itself among the listed phases, one from the Materials Project.", "In our tests on oxides, the gap in r²SCAN with a U missed measured ones by 0.5 eV on average, and was about as often too wide as too narrow.", "r²SCAN+U can choose the wrong magnetic order, or give one to a crystal that really has none."], "caution": "Some of these results are doubtful; see the notes after them.", "structure": {"cell": {"a": 5.408, "b": 6.433, "c": 7.436, "alpha": 80.86, "beta": 87.14, "gamma": 71.9}, "sites": [["Mg", "2i", 0.1694, 0.3438, 0.3553], ["Cr", "2i", 0.2206, 0.8404, 0.823], ["P", "2i", 0.2765, 0.8005, 0.3805], ["P", "2i", 0.3171, 0.3139, 0.9094], ["O", "2i", 0.1046, 0.6528, 0.4301], ["O", "2i", 0.1174, 0.0436, 0.3239], ["O", "2i", 0.1464, 0.5436, 0.8257], ["O", "2i", 0.2013, 0.1346, 0.891], ["O", "2i", 0.3984, 0.3105, 0.1046], ["O", "2i", 0.411, 0.7251, 0.195], ["O", "2i", 0.4778, 0.7741, 0.5219]], "relaxed_in": "r²SCAN+U (U = 1 eV on Cr)", "before_relaxation": {"source": "a calculated one from the Alexandria database", "space_group": "P-1", "cell": {"a": 5.477, "b": 6.517, "c": 7.526, "alpha": 80.76, "beta": 86.94, "gamma": 71.87}, "sites": [["Mg", "2i", 0.1698, 0.3437, 0.355], ["Cr", "2i", 0.22, 0.841, 0.8236], ["P", "2i", 0.2782, 0.8006, 0.382], ["P", "2i", 0.3146, 0.3141, 0.9088], ["O", "2i", 0.1077, 0.6521, 0.43], ["O", "2i", 0.1193, 0.0424, 0.3255], ["O", "2i", 0.1454, 0.5429, 0.8254], ["O", "2i", 0.1961, 0.1371, 0.8929], ["O", "2i", 0.3976, 0.3107, 0.1026], ["O", "2i", 0.4151, 0.7267, 0.1972], ["O", "2i", 0.4757, 0.7751, 0.5245]]}}, "values": {"formation_energy_eV_per_atom": -2.611, "energy_above_hull_meV_per_atom": 11, "band_gap_eV": 2.48, "gap_is_direct": true, "least_direct_gap_eV": 2.48, "density_g_per_cm3": 3.42, "volume_Å3_per_atom": 11.04, "magnetic_order": "ferromagnetic", "kind_of_order_is_decided_in_this_method": false, "net_moment_μB_per_formula_unit": 4.0, "dimensions_of_bonding": 3, "is_polar": false, "nearest_neighbours_Å": {"P–O": 1.5, "Cr–O": 2.01, "Mg–O": 2.03}, "neighbours": {"Mg": "6 O at 2.03 to 2.19 Å [MgO₆ octahedron, angles 77 to 111°]", "Cr": "5 O (4 at 2.01 to 2.07 and 1 at 2.60 Å) [1 more O at 2.90 Å]", "P1 and P2": "4 O at 1.50 to 1.60 Å", "O1": "1 P at 1.52 Å and 2 Mg at 2.07 and 2.12 Å", "O2, O3 and O5": "1 P at 1.53 Å, 1 Cr at 2.04 to 2.07 Å and 1 Mg at 2.09 to 2.19 Å", "O4": "1 P at 1.50 Å and 1 Cr at 2.01 Å (P–O–Cr 152°)", "O6": "2 P at 1.60 Å (140° apart)", "O7": "1 P at 1.50 Å, 1 Mg at 2.03 Å and 1 Cr at 2.60 Å"}, "shortest_distances_of_other_pairs_Å": {"Mg–Cr": 3.15, "Mg–Mg": 3.27, "Cr–Cr": 3.86}, "lowest_mixture_of_other_formulas": [{"formula": "Mg3Cr4(PO4)6", "space_group": "P-1", "share_of_atoms": 0.673, "formation_energy_eV_per_atom": -2.644, "structure_is_from": "OQMD"}, {"formula": "Mg2P2O7", "space_group": "P2_1/c", "share_of_atoms": 0.2, "formation_energy_eV_per_atom": -2.866, "structure_is_from": "the Materials Project"}, {"formula": "CrPO4", "space_group": "Imma", "share_of_atoms": 0.109, "formation_energy_eV_per_atom": -2.47, "structure_is_from": "the Materials Project"}, {"formula": "P", "share_of_atoms": 0.018}], "energy_above_that_mixture_meV_per_atom": 11}, "notes_on_the_results": {"notes": ["Another state ties with parallel spins, which are shown by convention.", "The lowest orders that were compared lie within 1 meV per magnetic atom of each other, so in this method the crystal would order only below about 10 K, if at all, unless other pairs of spins couple more strongly.", "Through its 6 O, Mg shares edges with 1 Mg and 2 Cr, and corners with 6 P. Through its 5 O, Cr shares edges with 2 Mg, and corners with 5 P. Through its 4 O, P1 shares corners with 4 Mg, 2 Cr and 1 P (P–O–P 140°). Through its 4 O, P2 shares corners with 2 Mg, 3 Cr and 1 P (P–O–P 140°).", "Another structure of this formula, one from the Materials Project in space group C2, lies 14 meV per atom above the crystal.", "The magnetic order is undecided, since the lowest states are too close to rank with confidence.", "The gap depends on the order: in r²SCAN+U and on the same k-points, another state, with opposed spins and no net moment, has a gap that is 0.18 eV wider.", "Occupations of the d shells' natural orbitals, out of 1 for each spin, with U = 1 eV on Cr: Cr, majority 0.99 × 3, 0.96, 0.21 and minority 0.15, 0.06, 0.05, 0.04, 0.03.", "The electrons with a U may settle in several states, and this is the lowest that a search found in this cell.", "The band gap is direct, at the zone-boundary point k = (0.5, 0, 0.5). Both edges of the gap belong to the majority spin. Here k is in the reciprocal axes of the conventional cell."]}, "run_times": {"relaxation_and_ground_state": ["The learned potential PET-OMat, first guess at the structure, which DFT may not use (22 atoms): 15 s on 4 vCPUs (AMD EPYC).", "r²SCAN+U single point, 24 runs (spin-polarised): from 9 s (22 atoms, 48 k-points, light settings) to 50 s (44 atoms, 96 k-points) on 16 vCPUs, summing to 6.2 min.", "r²SCAN+U single point, 2 runs (22 atoms, 24 k-points, spin-polarised, light settings): 15 to 18 s each on 4 vCPUs (AMD EPYC).", "r²SCAN+U search for the lowest filling of the orbitals, 2 runs (22 atoms, 12 k-points, spin-polarised, light settings): 14 to 36 s each on 4 vCPUs (AMD EPYC).", "r²SCAN+U relaxation (22 atoms, 48 k-points, spin-polarised, 8 steps): 28 s on 16 vCPUs (AMD EPYC).", "r²SCAN+U single point with band energies, 3 runs (22 atoms, 192 k-points, spin-polarised): from 26 s (bands at 30 k-points) to 40 s (bands at 155 k-points) on 16 vCPUs (AMD EPYC), summing to 98 s.", "Together these used 2.3 vCPU-hours."]}}